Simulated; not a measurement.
{"material": "amorphous SiO₂/largely crystalline HfO₂ with an oxide layer of 50% V and 50% Y, at 3.6×10¹⁴ cations/cm²", "family": "thinner and thicker dipole layers between amorphous silica and largely crystalline hafnia", "design": {"dopant": "V", "codopant": "Y", "share": 50, "cations": 4}, "added_cations_1e14_per_cm2": {"V": 1.81, "Y": 1.81}, "method": "Learned potentials made this structure. NEP89 quenched the two films, and PET-MAD relaxed them, and then, with every mass set to 25 u, melted the middle of the stack at 5000 K, held it at 3200 K for 4.5 ps, cooled it to 1400 K in 9 ps and then to 100 K, and relaxed it. r²SCAN at 500 eV (PAW, Γ point, dipole correction) then relaxed it for up to 12 steps, towards 0.12 eV/Å. Atoms tagged 0 stayed where the potentials put them, and those tagged 2 moved as one body. The undoped stacks' and crystalline oxides' values were calculated beforehand in the DFT code, with the same PAW files. A threshold shift is the vacuum step of a blank, which is the same stack with a layer of HfO₂, less this stack's. The blank's layer has as many cations as this one. What HSE06 adds to the blank is taken from a blank with eight. No cell was tested for whether bonds still join the silica to the hafnia.", "check_against_measurements": "At this dose the method failed its check. With La, Al and Y, mean shifts from the blank were 0.165 V off, where predicting no shift gives 0.166, though the three came out in the measured order. From the stack with no layer, which wasn't the check's zero, they were 0.05 V off. The measured values were interpolated or scaled from other doses, and the other elements and quantities are unchecked at this one. No measured shift was compared for V. Measured with Y alone, in other stacks: −0.14 V for 0.1 nm of its oxide, and −0.22 V for 0.7 nm (Zheng et al., IEEE Transactions on Electron Devices, 2022).", "limits": "There is no silicon channel, gate metal or fixed charge, and the layer was put at the interface by hand. The potentials have no explicit long-range electrostatics. PET-MAD's energies favour large dipoles more than r²SCAN's do, so it probably exaggerates differences between layers. The slab's free faces can set its gap. The melt's height is fixed by an assumed volume for each oxide, which the added thickness mostly repeats.", "note": "This is one small glass. Its step scatters from glass to glass by 0.6 to 1.2 V, depending on the layer, so only the mean of many is a prediction. A state's shares are as the DFT code divides it among the atoms, and another division would give other shares.", "zero_of_the_shifts": "The blank only adds HfO₂ to HfO₂, which should shift nothing, yet its vacuum step lies 0.21 ± 0.05 V from that of the stack with no layer, for an unknown cause. So the zero of these shifts is unsure by about that much, and those from the blank were mostly more negative than the measured ones. This layer's mean shift is negative from the blank and positive from the stack with no layer, so the calculation doesn't show which way it moves a threshold.", "threshold_shift_of_all_cells_V": {"mean": -0.202, "standard_error": 0.075, "cells": 128, "mean_from_the_stack_with_no_layer": 0.011}, "r2SCAN": {"vacuum_step_hafnia_less_silica_eV": 1.5, "slab_gap_eV": 1.663, "highest_filled_state_shares": {"O": 0.95, "Si": 0.0, "Hf": 0.05, "Y": 0.0, "V": 0.0}, "lowest_empty_state_shares": {"O": 0.37, "Si": 0.24, "Hf": 0.0, "Y": 0.0, "V": 0.38}, "threshold_shift_V": -2.729, "largest_force_left_eV_per_angstrom": 0.068, "dopants": {"V": {"effective_coordination_number": 4.09, "oxygen_bond_angstrom": 1.734, "share_of_its_oxygens_on_Si": 0.22, "share_of_its_oxygens_on_Hf": 0.67}, "Y": {"effective_coordination_number": 5.02, "oxygen_bond_angstrom": 2.242, "share_of_its_oxygens_on_Si": 0.25, "share_of_its_oxygens_on_Hf": 0.83}}, "Si_O_Si_bridges": 43, "oxygens_on_one_Si": 9, "O_O_bonds": 0}, "structure_from_the_learned_potentials": {"cell_angstrom": [10.5, 10.5, 28.0], "elements": "O Si Si O O O Si O O O O Si O Si Si O Si Si O O O Si Si O O O O O O O O O Si O O O Si Si O O O Si O O O O Si O Si O Si O O O O Si O O Si Si O O Si Si O O Si O Si O O O Hf O O Hf O O Hf O O O Hf Hf Hf O O Hf O O Hf O O Hf O O O Hf O O O O O O Hf Hf O O O O O O O O O O O Hf Hf O O O O O O Hf Hf O O Hf O O Hf Hf Hf O O O O Hf O Hf Hf Hf O O O O Y O V O O O V Y", "tags": "110111100111101011111011101101111001010000000011000001100111110010010000122122112221122122111222111111122111211212221221112122122211222221111221111111111111", "positions_angstrom": [[1.389, 2.506, 9.711], [2.318, 8.251, 9.178], [0.545, 3.571, 8.894], [10.042, 2.656, 11.78], [10.457, 4.617, 9.936], [7.261, 2.579, 12.04], [3.487, 2.626, 12.938], [4.433, 6.752, 5.307], [5.133, 9.379, 5.803], [8.728, 9.323, 10.988], [4.855, 5.572, 9.523], [9.611, 5.637, 10.819], [8.701, 0.156, 13.391], [8.955, 9.348, 6.943], [5.596, 7.827, 13.398], [5.259, 4.156, 5.363], [0.122, 7.254, 13.09], [8.402, 9.282, 12.63], [0.805, 0.312, 14.18], [5.414, 1.9, 10.092], [8.677, 4.86, 11.874], [8.358, 6.497, 8.197], [4.058, 9.299, 11.44], [4.647, 3.408, 11.976], [3.281, 10.048, 12.62], [4.256, 7.725, 7.744], [8.801, 6.558, 9.745], [0.161, 6.548, 11.627], [6.817, 6.023, 8.12], [5.858, 6.272, 13.693], [9.206, 8.02, 13.274], [6.82, 8.89, 12.977], [5.953, 0.505, 9.522], [9.848, 2.943, 7.919], [9.446, 10.3, 8.157], [4.974, 8.599, 14.7], [4.066, 5.213, 5.741], [0.801, 1.896, 11.122], [5.896, 3.523, 7.773], [5.955, 1.586, 5.848], [10.474, 4.151, 5.63], [6.244, 3.152, 6.227], [1.408, 8.662, 7.98], [2.59, 8.597, 5.74], [10.284, 9.016, 6.018], [8.441, 7.936, 7.517], [5.981, 3.006, 11.139], [10.478, 0.58, 10.48], [6.064, 0.06, 6.461], [7.864, 3.404, 6.04], [1.165, 8.214, 6.447], [2.559, 4.74, 5.293], [1.379, 4.453, 7.796], [7.576, 0.59, 9.629], [1.243, 8.427, 12.921], [1.242, 4.994, 6.245], [0.971, 6.608, 6.276], [2.504, 6.691, 9.347], [8.686, 3.323, 12.431], [9.09, 10.452, 9.827], [5.249, 9.916, 10.522], [6.724, 4.114, 10.176], [9.262, 3.897, 6.705], [3.867, 6.323, 8.534], [2.824, 9.2, 10.28], [5.434, 0.229, 7.961], [4.122, 8.143, 6.146], [0.436, 6.342, 14.357], [6.134, 4.733, 8.834], [9.126, 5.378, 7.347], [7.634, 10.082, 6.304], [3.843, 5.244, 7.34], [0.864, 2.464, 17.396], [5.593, 7.716, 20.89], [5.592, 10.439, 20.697], [9.446, 1.502, 14.854], [9.092, 7.715, 20.889], [7.344, 5.229, 22.652], [1.508, 4.764, 15.314], [8.618, 9.204, 16.863], [9.095, 10.439, 20.697], [0.342, 2.789, 22.702], [9.092, 3.936, 22.278], [9.21, 0.01, 18.467], [5.441, 10.215, 18.538], [3.842, 5.23, 22.652], [9.09, 2.465, 20.889], [4.823, 4.958, 14.834], [3.842, 8.038, 22.704], [7.342, 2.788, 22.707], [9.236, 5.187, 18.436], [7.971, 3.876, 17.709], [0.543, 2.945, 15.4], [9.094, 9.186, 22.28], [0.343, 8.038, 22.703], [0.343, 10.48, 22.654], [5.314, 3.402, 18.266], [1.874, 5.42, 18.493], [5.442, 0.692, 16.829], [3.821, 6.09, 19.057], [5.79, 3.43, 15.526], [0.237, 5.419, 16.799], [5.955, 8.365, 17.235], [0.341, 5.23, 22.652], [2.093, 3.936, 22.278], [6.668, 2.478, 17.109], [5.158, 5.968, 16.621], [2.181, 7.059, 17.271], [7.342, 10.478, 22.654], [3.9, 0.867, 19.158], [2.145, 1.032, 17.108], [9.094, 5.189, 20.694], [2.378, 4.041, 17.034], [2.093, 10.438, 20.697], [5.593, 5.19, 20.696], [5.593, 2.465, 20.891], [7.289, 6.344, 19.026], [5.593, 3.936, 22.279], [7.342, 6.601, 21.178], [0.267, 6.552, 19.093], [7.564, 9.041, 19.1], [0.357, 3.896, 18.798], [2.093, 2.464, 20.889], [3.166, 6.12, 15.095], [3.843, 2.789, 22.704], [3.842, 1.349, 21.18], [5.563, 5.257, 18.534], [7.343, 8.038, 22.706], [2.092, 5.19, 20.695], [2.093, 9.186, 22.279], [8.675, 6.755, 17.118], [7.303, 1.082, 18.796], [0.342, 6.6, 21.177], [5.593, 9.186, 22.28], [0.341, 1.35, 21.179], [2.092, 7.716, 20.887], [3.842, 10.48, 22.655], [0.385, 9.263, 18.204], [9.704, 1.287, 16.889], [2.159, 10.279, 18.566], [4.318, 1.51, 13.717], [7.342, 1.35, 21.18], [3.842, 6.601, 21.178], [3.902, 7.656, 16.42], [2.13, 2.038, 12.088], [3.068, 3.847, 13.955], [7.564, 1.372, 15.509], [4.608, 7.917, 12.053], [5.807, 0.382, 14.734], [2.359, 8.961, 15.333], [1.982, 9.687, 13.869], [8.86, 3.197, 13.989], [3.722, 9.08, 17.983], [0.38, 1.156, 19.1], [7.571, 8.053, 17.716], [0.144, 7.671, 16.688]]}, "structure_after_r2SCAN": {"cell_angstrom": [10.5, 10.5, 28.0], "elements": "O Si Si O O O Si O O O O Si O Si Si O Si Si O O O Si Si O O O O O O O O O Si O O O Si Si O O O Si O O O O Si O Si O Si O O O O Si O O Si Si O O Si Si O O Si O Si O O O Hf O O Hf O O Hf O O O Hf Hf Hf O O Hf O O Hf O O Hf O O O Hf O O O O O O Hf Hf O O O O O O O O O O O Hf Hf O O O O O O Hf Hf O O Hf O O Hf Hf Hf O O O O Hf O Hf Hf Hf O O O O Y O V O O O V Y", "tags": "110111100111101011111011101101111001010000000011000001100111110010010000122122112221122122111222111111122111211212221221112122122211222221111221111111111111", "positions_angstrom": [[1.419, 2.509, 9.664], [2.235, 8.236, 9.236], [0.545, 3.571, 8.894], [10.196, 2.69, 11.832], [10.412, 4.584, 9.907], [7.417, 2.591, 11.943], [3.686, 2.535, 12.725], [4.433, 6.752, 5.307], [5.133, 9.379, 5.803], [8.808, 9.234, 10.83], [4.847, 5.544, 9.514], [9.642, 5.659, 10.782], [8.745, 0.11, 13.158], [8.955, 9.348, 6.943], [5.71, 7.683, 13.168], [5.259, 4.156, 5.363], [0.268, 7.279, 12.904], [8.486, 9.198, 12.472], [0.876, 0.302, 13.941], [5.487, 1.938, 10.063], [8.764, 4.906, 11.885], [8.358, 6.497, 8.197], [4.146, 9.251, 11.372], [4.784, 3.548, 11.868], [3.435, 9.953, 12.611], [4.256, 7.725, 7.744], [8.81, 6.57, 9.729], [0.285, 6.568, 11.438], [6.817, 6.023, 8.12], [6.086, 6.144, 13.363], [9.309, 7.952, 13.115], [6.908, 8.799, 12.778], [5.994, 0.528, 9.506], [9.848, 2.943, 7.919], [9.446, 10.3, 8.157], [5.073, 8.418, 14.473], [4.066, 5.213, 5.741], [0.885, 1.882, 11.092], [5.896, 3.523, 7.773], [5.955, 1.586, 5.848], [10.474, 4.151, 5.63], [6.244, 3.152, 6.227], [1.408, 8.662, 7.98], [2.59, 8.597, 5.74], [10.284, 9.016, 6.018], [8.441, 7.936, 7.517], [6.115, 3.032, 11.093], [10.483, 0.619, 10.453], [6.064, 0.06, 6.461], [7.864, 3.404, 6.04], [1.165, 8.214, 6.447], [2.559, 4.74, 5.293], [1.379, 4.453, 7.796], [7.614, 0.614, 9.614], [1.296, 8.503, 12.622], [1.242, 4.994, 6.245], [0.971, 6.608, 6.276], [2.497, 6.683, 9.337], [8.797, 3.366, 12.422], [9.119, 10.463, 9.799], [5.312, 9.93, 10.48], [6.842, 4.138, 10.115], [9.262, 3.897, 6.705], [3.867, 6.323, 8.534], [2.887, 9.206, 10.23], [5.434, 0.229, 7.961], [4.122, 8.143, 6.146], [0.682, 6.365, 14.126], [6.134, 4.733, 8.834], [9.126, 5.378, 7.347], [7.634, 10.082, 6.304], [3.843, 5.244, 7.34], [1.161, 2.332, 17.034], [5.88, 7.596, 20.506], [5.879, 10.319, 20.312], [9.629, 1.474, 14.628], [9.38, 7.595, 20.504], [7.632, 5.109, 22.267], [1.743, 4.713, 15.058], [8.901, 9.062, 16.536], [9.382, 10.319, 20.313], [0.629, 2.669, 22.317], [9.38, 3.816, 21.894], [9.481, -0.13, 18.122], [5.696, 10.004, 18.196], [4.129, 5.11, 22.268], [9.378, 2.345, 20.504], [5.072, 4.766, 14.491], [4.129, 7.918, 22.319], [7.629, 2.668, 22.323], [9.475, 5.039, 18.081], [7.909, 3.897, 17.528], [0.768, 2.866, 15.061], [9.381, 9.066, 21.896], [0.63, 7.918, 22.319], [0.63, 10.36, 22.27], [5.364, 3.241, 17.903], [2.146, 5.248, 18.182], [5.664, 0.504, 16.502], [4.134, 5.993, 18.623], [5.953, 3.178, 15.168], [0.373, 5.204, 16.459], [6.215, 8.19, 16.898], [0.629, 5.11, 22.268], [2.38, 3.816, 21.894], [6.791, 2.322, 16.855], [5.46, 5.757, 16.254], [2.397, 6.745, 16.816], [7.63, 10.358, 22.27], [4.174, 0.693, 18.773], [2.408, 0.88, 16.692], [9.381, 5.069, 20.31], [2.627, 3.908, 16.707], [2.38, 10.318, 20.313], [5.88, 5.07, 20.311], [5.88, 2.345, 20.507], [7.569, 6.309, 18.67], [5.88, 3.816, 21.894], [7.629, 6.481, 20.794], [0.524, 6.417, 18.69], [7.809, 8.938, 18.749], [0.593, 3.745, 18.456], [2.38, 2.344, 20.505], [3.463, 5.986, 14.693], [4.13, 2.669, 22.32], [4.129, 1.229, 20.796], [5.899, 5.043, 18.18], [7.63, 7.918, 22.321], [2.379, 5.07, 20.311], [2.38, 9.066, 21.895], [8.896, 6.605, 16.742], [7.554, 0.976, 18.432], [0.629, 6.48, 20.793], [5.881, 9.066, 21.896], [0.628, 1.23, 20.794], [2.379, 7.596, 20.503], [4.13, 10.36, 22.271], [0.653, 9.133, 17.884], [9.948, 1.212, 16.588], [2.431, 10.159, 18.192], [4.696, 1.411, 13.207], [7.629, 1.23, 20.796], [4.129, 6.481, 20.793], [4.19, 7.396, 16.165], [2.298, 1.944, 11.926], [3.241, 3.628, 13.825], [7.778, 1.252, 15.302], [4.696, 7.819, 11.84], [6.09, 0.297, 14.418], [2.275, 8.806, 15.128], [2.044, 9.641, 13.723], [8.914, 3.239, 13.974], [3.942, 8.884, 17.626], [0.685, 1.027, 18.717], [7.83, 7.893, 17.393], [0.377, 7.527, 16.42]]}, "run_times": ["melt and quench of 2 cells with the learned potential PET-MAD, 64 runs (156 atoms): 1,928 to 7,287 s each on 4 vCPUs (AMD EPYC, Intel Xeon).", "r²SCAN relaxation, 128 runs (156 atoms): 80 to 894 s each on 16 vCPUs (AMD EPYC, Intel Xeon).", "HSE06 single point, 4 runs (156 atoms): 507 to 569 s each on 16 vCPUs (AMD EPYC)."]}